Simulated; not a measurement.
{"formula": "NbRuP", "space_group": "Pnma", "property": "surface energy and work function", "of": {"face": "(0 0 1)", "termination": "Ru, with P at 0.44 Å beneath it as cut"}, "method": {"name": "r²SCAN on a slab", "program": "dft", "known_error": "In our r²SCAN tests, work functions were 0.2 eV too low on average and up to 0.7 (37 faces of 16 crystals), and five elements' mean surface energies within 21% of measurement; compounds' are untested."}, "notes": ["The surface stress is rough: in our test on one face of a metal, it went from 0.8 to 1.9 N/m with the mesh and the thickness.", "The slab is bare and stoichiometric. A learned potential (PET-OMat) chose its cut and starting positions, from which r²SCAN relaxed it. A reconstruction may have been missed, and no other thickness was tried."], "structure": {"cell": {"a": 6.344, "b": 3.718, "c": 7.166}, "sites": [["Nb", "4c", 0.0241, 0.25, 0.172], ["Ru", "4c", 0.1449, 0.25, 0.5625], ["P", "4c", 0.27, 0.25, 0.8758]], "relaxed_in": "r²SCAN", "starting_structure": "a calculated one from the Materials Project", "slab": {"atoms": 24, "thickness_A": 14.3, "surface_cell": {"a": 3.72, "b": 6.34, "gamma": 90.0}}}, "values": {"surface_energy_J_per_m2": 2.5, "work_function_eV": 4.11, "tensile_surface_stress_averaged_over_directions_N_per_m": 3.3, "outer_atoms_move_out_from_slab_middle_A": {"Ru": -0.23}}, "ground_state": {"method": "r²SCAN", "program": "dft", "energy_above_hull_meV_per_atom": 0, "magnetic_order": "none"}, "notes_on_the_results": {"notes": ["The cut breaks 17.0 Nb–Ru (2.90 to 2.93 Å), 17.0 Ru–P (2.35 Å), 8.5 Nb–Nb (3.10 Å), 8.5 Nb–P (2.63 Å) and 8.5 Ru–Ru (2.76 Å) bonds per nm², for the two new faces together.", "Another cut of this face gives 2.74 J/m²."]}, "run_times": {"this_property": ["The learned potential PET-OMat, first guess at the structure, which DFT may not use (12 atoms): 10 s on 4 vCPUs (AMD EPYC).", "The learned potential PET-OMat, screening and relaxations of candidate slabs, 3 runs (at most 112 atoms): from 38 s (1 face) to 2.2 min (13 faces) on 16 vCPUs, summing to 3.5 min.", "r²SCAN relaxation in a fixed cell, 4 runs (cell with vacuum): from 28 s (24 atoms, 60 k-points, 7 steps) to 76 s (60 atoms, 24 k-points, 6 steps) on 16 vCPUs (AMD EPYC), summing to 2.9 min.", "r²SCAN single point, 7 runs: from 14 s (12 atoms, 1,350 k-points) to 85 s (60 atoms, 48 k-points, cell with vacuum) on 16 vCPUs (AMD EPYC), summing to 3.8 min.", "Together these used 2.7 vCPU-hours.", "These runs were for 4 cuts of its faces together."]}}